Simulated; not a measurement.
{"property": "XPS core-level shifts at a defect", "host": "In₀.₅Ga₀.₅As, with In and Ga in alternate (001) planes (the real alloy is mostly random)", "formula": "InGaAs2", "space_group": "P-4m2", "defect": "Si on a site of Ga next to a vacancy of As", "symbol": "Si_Ga–v_As(0)", "charge": 0, "series": ["Core-level shifts of Si in In₀.₅Ga₀.₅As, with In and Ga in alternate (001) planes (the real alloy is mostly random)", "Core-level shifts of the host's atoms around a guest on a site of Ga next to a vacancy of As in In₀.₅Ga₀.₅As, with In and Ga in alternate (001) planes (the real alloy is mostly random)"], "method": "Every value is calculated by DFT, and not measured, in the plane-wave PAW program VASP 6.6.1. The cell has 216 sites, on a lattice from r²SCAN in our DFT code, with one mean-value k-point, a cutoff of 410 eV, a finer grid for the density than usual and the PAW files As_GW, Ga_GW, In and Si_GW. The In that gets a hole has In_d instead, whose d shell is in the valence, both with the hole and without, but not in the relaxation or the table of atoms. The start is the lowest state of this charge in an earlier search of many sites, shapes and spins, in r²SCAN and HSE06. Its relaxation is in the meta-GGA r²SCAN, as a closed shell. That state's bonds, charges and core levels are used to choose at most three atoms, within 5.5 Å of the defect. On that structure, r²SCAN, the screened hybrid HSE06 and the GGA PBEsol give each one's binding energy as the difference of two total energies (ΔSCF), without and with a whole core hole. Its electron leaves the cell, the valence electrons relax, and the atoms and the other core electrons are held. The hole has no spin, and there is no spin–orbit coupling. Such an energy holds a constant of the PAW file, so only its shift is given, from a reference in the same supercell. Our own code aligns each cell with the perfect one by its far atoms' core levels, and takes out the potential of a charged defect's images, as Kumagai and Oba's point charges (Phys. Rev. B 89, 195205) in the crystal's calculated static permittivity. Bader charges are from critic2, with the smooth valence density summed in the whole density's basins, so they can differ from all-electron ones. The warm-ups start from neutral atoms' density, which in a charged cell draws a harmless warning from VASP's mixer (BRMIX).", "definitions": "A positive shift is to a higher binding energy. It's that between two peaks of one sample, with one Fermi level, in the limit of few defects. A defect that moves the Fermi level also moves all the peaks together, which isn't counted. A charged defect's own potential is counted, with no screening by free carriers or by a nearby defect of the other sign. The initial-state part is from the Kohn–Sham core level in the ground state, and the screening part is the rest, which is negative where the electrons screen the hole better than at the reference. The final state is the one that an SCF with a closed shell reached, and there are no satellites, widths or intensities. Few atoms lie beside a dilute defect, so a shift doesn't show that its peak could be seen. A small v is a vacancy.", "lab_check": "This method missed its lab check, whose mark was a mean miss of 25%. On 36 shifts of a host's atom with one or two known bonds changed, r²SCAN's mean miss was 0.63 eV, or 56% of the measured shifts' mean size (59% in HSE06 and 52% in PBEsol). Of the 34 that were measured at 0.3 eV or more, it gave 33 the right sign and 1 almost no shift, but it gave the smaller shift of Si–H in silicon the wrong sign. All are lines of O, C, Si, Ge or As, so no metal's line was checked, and none was measured at a lone defect in a bulk crystal. They are of the same bond at a surface, at an interface or in a film, where its strain, screening and charge differ. Our shift was too large in 13 of the 14 where our defect was charged (mostly O–H), and too small in 15 of the 22 where it was neutral. On 6 shifts between two forms of a guest, mostly in heavily doped or implanted samples, r²SCAN's mean miss was 2.55 eV (89%), with every sign right. Most of that miss is from two shifts in SiO₂ between forms of opposite charge, which it made about 2.5 times too large.", "known_error": "In our tests in r²SCAN, a cell about twice as large moved 35 shifts at 16 charged defects by a mean 0.02 eV (1.5% of their mean size) and at most 0.08, and 12 shifts at 6 neutral ones by a mean 0.04 eV (6%) and at most 0.15, at a deep defect in silicon. A cutoff of 600 eV with harder PAW files for the light elements moved 20 shifts by a mean 0.01 eV (0.7%). Like atoms' core levels in the perfect cells differ by up to 0.04 eV, and mostly by under 0.01, so a shift of under 0.1 eV means little. Searching 61 defects again, with three times the random moves, found a lower state at 7 of their 183 stable charges (4%).", "notes": ["Any electrons in the empty site are counted in its neighbours' Bader charges, and can be shared out unevenly among like atoms, so only their sum is reliable.", "With one k-point, atoms that should be alike beside a deep defect in silicon can differ in their places and shifts, and the most shifted of them is the one given. This host's narrow gap probably gives it the same error.", "In our tests on a few gas molecules, the frozen core of this PAW file for Si made Si 2p shifts about 10% larger than all-electron ΔSCF's in PySCF with bonds to F or Cl, and about 20% with bonds to O.", "This PAW file for As freezes the shallow 3d shell that holds the hole, which can put its shifts off, above all beside O or F. "], "lines": [{"line": "Si 2p", "atom": "Si1", "which": "the defect's own Si", "neighbours_in_r²SCAN": "3 As at 2.44 to 2.47 Å", "Bader_charge_in_r²SCAN_e": 0.61, "against": "the line of Si_Ga(+1) in the same crystal", "shift_eV": {"r²SCAN": -1.43, "HSE06": -1.43, "PBEsol": -1.23}, "agreement_between_methods": "The three methods agree on the sign. They span 0.20 eV, or 15% of their mean size.", "parts_in_r²SCAN_eV": {"initial_state": -1.45, "screening": 0.02}, "alignment_and_images_included_in_r²SCAN_eV": -0.19, "reference_sites_in_r²SCAN": [{"neighbours": "4 As at 2.40 Å", "Bader_charge_e": 1.15}]}, {"line": "In 3d", "atom": "In3", "which": "the In whose bonds the defect changes most, or one of several such, which is on or near a site of its own, 2.1 Å from the nearest part of the defect", "neighbours_in_r²SCAN": "3 As at 2.69 to 2.76 Å and 1 In at 2.95 Å", "Bader_charge_in_r²SCAN_e": 0.54, "against": "the line of In in the perfect crystal", "note": "With the hole the far atoms feel only part of the charge that they do of a hole in the perfect crystal (70% in PBEsol). So some charge may have fallen towards that hole, or another final state may lie close by, and this shift is less sure.", "shift_eV": {"r²SCAN": -0.15, "HSE06": -0.12, "PBEsol": -0.13}, "agreement_between_methods": "The three methods agree on the sign. They span 0.03 eV, or 22% of their mean size.", "parts_in_r²SCAN_eV": {"initial_state": -0.01, "screening": -0.14}, "alignment_and_images_included_in_r²SCAN_eV": -0.04, "reference_sites_in_r²SCAN": [{"neighbours": "4 As at 2.63 Å", "Bader_charge_e": 0.71}]}, {"line": "As 3d", "atom": "As6", "which": "the As whose bonds the defect changes most, or one of several such, which is on or near a site of its own, 2.5 Å from the nearest part of the defect", "neighbours_in_r²SCAN": "1 Si at 2.47 Å, 1 Ga at 2.49 Å and 2 In at 2.63 to 2.64 Å", "Bader_charge_in_r²SCAN_e": -0.75, "against": "the line of As in the perfect crystal", "shift_eV": {"r²SCAN": 0.05, "HSE06": 0.04, "PBEsol": 0.05}, "agreement_between_methods": "The three methods agree that it's within 0.1 eV of zero. They span 0.01 eV.", "parts_in_r²SCAN_eV": {"initial_state": 0.1, "screening": -0.05}, "alignment_and_images_included_in_r²SCAN_eV": -0.04, "reference_sites_in_r²SCAN": [{"neighbours": "2 Ga at 2.48 Å and 2 In at 2.63 Å", "Bader_charge_e": -0.69}]}], "structure_in_r²SCAN": {"shape": "One Si lies on a 4-fold site of Ga, with 3 As at 2.44 to 2.47 Å. A 4-fold site of As is empty, 2.31 Å from the Si. Of the host's other atoms, these have drawn together: In–In from 4.15 to 2.95 Å.", "largest_force_eV_per_Å": 0.03, "triplet_above_the_closed_shell_at_this_structure_and_k_point_eV": 1.09, "references": {"Si_Ga(+1)": "One Si lies on a 4-fold site of Ga, with 4 As at 2.40 Å."}, "primitive_cell_Å": ["4.1530 0.0000 0.0000", "0.0000 4.1530 0.0000", "0.0000 0.0000 5.9224"], "supercell_matrix": [[3, -3, 0], [3, 3, 0], [0, 0, 3]], "nearest_image_Å": 17.6}, "run_times": ["r²SCAN relaxation in VASP, with core levels and a triplet's single point, 2 runs (215 to 216 atoms): 2,156 to 2,214 s each on 16 vCPUs (AMD EPYC).", "r²SCAN relaxation of the perfect cell in VASP, with core levels (216 atoms): 1,506 s on 16 vCPUs (AMD EPYC).", "r²SCAN single point in VASP, and its Bader charges in critic2, 3 runs (215 to 216 atoms): 931 to 1,149 s each on 16 vCPUs (AMD EPYC, Intel Xeon).", "r²SCAN single points without a core hole and with each, in VASP, from a semilocal warm-up, 5 runs (215 to 216 atoms): 1,099 to 2,804 s each on 16 vCPUs (AMD EPYC, Intel Xeon).", "HSE06 single point without a core hole, in VASP, from a semilocal warm-up, 5 runs (215 to 216 atoms): 2,163 to 3,449 s each on 16 vCPUs (AMD EPYC, Intel Xeon).", "HSE06 single point with a core hole, in VASP, from a semilocal warm-up, 6 runs (215 to 216 atoms): 2,159 to 3,598 s each on 16 vCPUs (AMD EPYC, Intel Xeon).", "PBEsol single points without a core hole and with each, in VASP, from a semilocal warm-up, 5 runs (215 to 216 atoms): 384 to 1,661 s each on 16 vCPUs (AMD EPYC, Intel Xeon).", "PBEsol single point without a core hole, in VASP, from a semilocal warm-up (216 atoms): 262 s on 16 vCPUs (AMD EPYC)."]}